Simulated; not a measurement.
{"formula": "C28H28Br2Cd2N4O10", "space_group": "P-1", "property": "band gap", "method": {"name": "HSE06, without phonons or spin–orbit coupling, but for the values that name the coupling", "program": "dft", "known_error": "In our tests on 150 semiconductors to which it gave 1 to 4 eV, HSE06 missed the measured gap by 0.3 eV on average, and was up to about 1 eV too narrow in ionic ones."}, "notes": ["Coordinates of k are in the reciprocal axes of the conventional cell."], "values": {"band_gap_eV": 3.91, "gap_type": "indirect, but nearly direct", "valence_top_at": "zone-boundary point k = (0.5, 0, 0.5)", "conduction_bottom_at": "zone-boundary point k = (0.5, 0.5, 0)", "least_direct_gap_eV": 3.93, "least_direct_gap_at": "zone-boundary point k = (0.5, 0.5, 0)", "band_gap_with_spin_orbit_eV": 3.91}, "structure": {"cell": {"a": 8.27, "b": 10.043, "c": 11.016, "alpha": 72.86, "beta": 75.38, "gamma": 65.91}, "sites": [["N", "2i", 0.028, 0.4171, 0.2486], ["N", "2i", 0.1865, 0.461, 0.059], ["H", "2i", 0.0573, 0.2912, 0.759], ["H", "2i", 0.0428, 0.2008, 0.2438], ["H", "2i", 0.0797, 0.7414, 0.092], ["H", "2i", 0.1742, 0.6534, 0.2354], ["H", "2i", 0.1617, 0.0698, 0.5445], ["H", "2i", 0.244, 0.2559, 0.0043], ["H", "2i", 0.2183, 0.6522, 0.9349], ["H", "2i", 0.2575, 0.5059, 0.8618], ["H", "2i", 0.5018, 0.3934, 0.641], ["H", "2i", 0.4483, 0.5566, 0.6387], ["H", "2i", 0.4588, 0.4763, 0.147], ["H", "2i", 0.4632, 0.6441, 0.0413], ["H", "2i", 0.4648, 0.756, 0.7321], ["H", "2i", 0.4938, 0.8381, 0.2482], ["Cd", "2i", 0.1474, 0.5723, 0.5562], ["C", "2i", 0.0718, 0.6626, 0.1837], ["C", "2i", 0.0807, 0.2959, 0.1941], ["C", "2i", 0.0941, 0.5157, 0.165], ["C", "2i", 0.1792, 0.3218, 0.0765], ["C", "2i", 0.2675, 0.3088, 0.4639], ["C", "2i", 0.2472, 0.8192, 0.462], ["C", "2i", 0.2655, 0.0614, 0.4615], ["C", "2i", 0.2797, 0.5315, 0.944], ["C", "2i", 0.3239, 0.9396, 0.4048], ["C", "2i", 0.3392, 0.172, 0.4108], ["C", "2i", 0.4534, 0.93, 0.295], ["C", "2i", 0.4753, 0.1595, 0.3051], ["C", "2i", 0.4723, 0.96, 0.7522], ["C", "2i", 0.4791, 0.4776, 0.9473], ["O", "2i", 0.1174, 0.3385, 0.5374], ["O", "2i", 0.1558, 0.8147, 0.5713], ["O", "2i", 0.2809, 0.7226, 0.3963], ["O", "2i", 0.3547, 0.3942, 0.4334], ["O", "2i", 0.396, 0.4795, 0.6626], ["Br", "2i", 0.2987, 0.9695, 0.9041]], "relaxed_in": "r²SCAN+rVV10", "starting_structure": "a measured one from the Crystallography Open Database"}, "ground_state": {"method": "r²SCAN+rVV10", "program": "dft", "energy_above_hull_meV_per_atom": 191, "band_gap_eV": 3.08, "magnetic_order": "none"}, "notes_on_the_results": {"notes": ["Spin–orbit coupling doesn't change the gap in r²SCAN on this structure, and so is taken not to change HSE06's.", "The remaining notes are on the crystal's structure and ground state.", "Its volume ends 6% smaller than in the measured structure from which it began. The calculation leaves out thermal and zero-point expansion."]}, "run_times": {"this_property": ["HSE06 single point with band energies (74 atoms, 8 k-points, bands at 4 k-points): 44 s on 32 vCPUs (AMD EPYC).", "r²SCAN single point, 2 runs (74 atoms): 11 s (12 k-points) and 28 s (60 k-points) on 16 vCPUs (AMD EPYC).", "r²SCAN single point with band energies, 2 runs (74 atoms, 12 k-points): 24 s (bands at 39 k-points) and 35 s (bands at 68 k-points) on 16 vCPUs (AMD EPYC).", "r²SCAN+SOC single point with band energies (74 atoms, 12 k-points, with a search for the band edges over many further k-points): 49 s on 16 vCPUs (AMD EPYC).", "Together these used 63 vCPU-minutes.", "Of these, the runs added for a study of the band edges with spin–orbit coupling (methods run: r²SCAN, r²SCAN+SOC) used 39 vCPU-minutes.", "A calculation may also rest on runs that weren't added for it."]}}